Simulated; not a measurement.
{"material": "amorphous SiO₂/largely crystalline HfO₂ with an oxide layer of 75% Ba and 25% Ti", "family": "dipole layers between amorphous silica and largely crystalline hafnia", "design": {"dopant": "Ba", "codopant": "Ti", "share": 25}, "added_cations_1e14_per_cm2": {"Ba": 5.44, "Ti": 1.81}, "method": "Learned potentials made this structure. NEP89 quenched the two films, and PET-MAD relaxed them, and then, with every mass set to 25 u, melted the middle of the stack at 5000 K, held it at 3200 K for 4.5 ps, cooled it to 1400 K in 9 ps and then to 100 K, and relaxed it. r²SCAN at 500 eV (PAW, Γ point, dipole correction) then relaxed it for up to 12 steps, towards 0.12 eV/Å. Atoms tagged 0 stayed where the potentials put them, and those tagged 2 moved as one body. The undoped stacks' and crystalline oxides' values were calculated beforehand in the DFT code, with the same PAW files. A threshold shift is the vacuum step of a blank, which is the same stack with a layer of HfO₂, less this stack's.", "check_against_measurements": "This method missed its check: for six elements, differences between mean shifts were 0.32 V off, where 0.25 was allowed and predicting no change gives 0.44. That supports a large change's direction, and not its size. The other quantities are unchecked. No measured shift was compared for Ba. Measured with Ti alone, in other stacks: about +0.25 V for 1 nm of its oxide (Maeng et al., Applied Physics Letters 96, 082905, 2010).", "limits": "There is no silicon channel, gate metal or fixed charge, and the layer was put at the interface by hand. The potentials have no explicit long-range electrostatics. PET-MAD's energies favour large dipoles more than r²SCAN's do, so it probably exaggerates differences between layers. The slab's free faces can set its gap. The melt's height is fixed by an assumed volume for each oxide, which the added thickness mostly repeats.", "note": "This is one small glass. Its step scatters from glass to glass by 0.6 to 1.2 V, depending on the layer, so only the mean of many is a prediction. A state's shares are as the DFT code divides it among the atoms, and another division would give other shares.", "zero_of_the_shifts": "The blank only adds HfO₂ to HfO₂, which should shift nothing, yet its vacuum step lies 0.26 ± 0.05 V from that of the stack with no layer, for an unknown cause. So the zero of these shifts is unsure by about that much, and those from the blank were mostly more negative than the measured ones.", "threshold_shift_of_all_cells_V": {"mean": -1.033, "standard_error": 0.081, "cells": 127, "mean_from_the_stack_with_no_layer": -0.768}, "r2SCAN": {"vacuum_step_hafnia_less_silica_eV": -1.133, "slab_gap_eV": 4.104, "highest_filled_state_shares": {"O": 0.93, "Si": 0.01, "Hf": 0.02, "Ba": 0.03, "Ti": 0.01}, "lowest_empty_state_shares": {"O": 0.39, "Si": 0.0, "Hf": 0.6, "Ba": 0.0, "Ti": 0.0}, "threshold_shift_V": 0.135, "largest_force_left_eV_per_angstrom": 0.073, "dopants": {"Ba": {"effective_coordination_number": 5.95, "oxygen_bond_angstrom": 2.746, "share_of_its_oxygens_on_Si": 0.42, "share_of_its_oxygens_on_Hf": 0.54}, "Ti": {"effective_coordination_number": 4.25, "oxygen_bond_angstrom": 1.864, "share_of_its_oxygens_on_Si": 0.22, "share_of_its_oxygens_on_Hf": 0.56}}, "Si_O_Si_bridges": 44, "oxygens_on_one_Si": 8, "O_O_bonds": 0}, "structure_from_the_learned_potentials": {"cell_angstrom": [10.5, 10.5, 30.0], "elements": "O O Si Si Si Si O Si O O O Si O O O O O O O O Si Si Si Si O O O O O O O Si O O O O O O Si O Si O O O Si Si Si Si O O Si Si Si O O O Si O O O O O O Si Si Si O O O O O O Hf O O O Hf O Hf O O Hf Hf O Hf O O O O Hf O Hf Hf O O O O O O O O O O O O O O O O Hf O O Hf Hf O Hf O O O O Hf Hf Hf O Hf Hf Hf Hf O O O O O O Hf O O O O Hf Hf O O Hf Ba O Ba O Ti O O O O O O O Ba O Ba Ba Ba Ti", "tags": "010000111110011101010010010000100010011011011011111011111011000100110000112111222221222122211122112221212111111212222112121212211211222112112121111111111111111111", "positions_angstrom": [[1.488, 1.186, 7.136], [3.338, 1.224, 10.242], [5.208, 3.607, 6.48], [2.001, 6.512, 8.7], [0.108, 1.765, 7.83], [2.524, 10.424, 6.91], [9.045, 2.987, 11.347], [6.181, 0.204, 13.999], [4.454, 3.007, 12.165], [2.985, 0.899, 12.812], [5.999, 9.665, 15.243], [10.142, 4.735, 8.13], [2.964, 9.984, 8.428], [7.554, 9.108, 11.081], [5.631, 9.774, 12.728], [7.653, 0.755, 13.84], [0.076, 7.246, 5.336], [5.757, 5.16, 12.676], [6.92, 10.474, 6.348], [5.236, 7.205, 15.835], [5.449, 0.636, 6.682], [6.545, 5.991, 6.621], [4.388, 4.629, 11.91], [3.738, 6.014, 6.344], [5.057, 3.62, 8.096], [6.763, 3.767, 9.986], [7.717, 6.801, 5.865], [5.443, 2.107, 6.003], [2.614, 6.814, 5.512], [1.752, 9.341, 5.978], [1.9, 7.264, 10.15], [5.653, 4.68, 9.159], [9.348, 0.839, 7.321], [1.266, 7.563, 7.704], [5.797, 7.365, 11.373], [9.539, 5.99, 7.309], [3.376, 6.123, 7.93], [10.046, 8.606, 10.174], [8.205, 4.191, 10.554], [9.103, 8.836, 6.451], [5.949, 8.98, 11.349], [0.285, 1.951, 9.395], [10.342, 3.314, 7.35], [1.83, 9.779, 10.966], [3.873, 2.165, 13.423], [9.23, 7.217, 6.265], [2.222, 0.774, 11.374], [6.361, 8.355, 16.184], [4.565, 5.026, 10.314], [9.142, 4.491, 9.322], [10.002, 1.773, 10.782], [4.172, 0.146, 9.307], [0.989, 8.356, 11.017], [5.046, 1.377, 14.249], [7.986, 5.542, 11.396], [0.722, 8.126, 12.563], [6.793, 6.35, 12.192], [7.96, 9.428, 8.545], [0.806, 1.588, 11.746], [9.066, 0.495, 10.556], [6.523, 4.466, 6.054], [3.907, 4.44, 5.917], [3.986, 0.092, 6.162], [8.702, 9.5, 10.016], [1.427, 7.761, 6.088], [8.323, 10.082, 7.119], [3.063, 5.173, 12.592], [4.922, 9.563, 10.256], [5.176, 6.732, 6.154], [1.083, 5.178, 8.74], [6.45, 5.825, 8.272], [5.37, 0.556, 8.301], [7.728, 1.515, 20.39], [10.194, 2.186, 17.245], [7.539, 4.22, 22.842], [0.035, 5.256, 18.742], [5.628, 9.57, 19.415], [2.29, 5.89, 20.913], [7.54, 8.001, 24.221], [0.544, 6.754, 22.639], [4.039, 4.225, 22.851], [5.79, 5.336, 23.125], [4.037, 8.004, 24.226], [2.352, 4.842, 16.403], [5.79, 0.092, 23.133], [0.539, 4.224, 22.851], [9.289, 1.455, 24.613], [4.736, 3.02, 19.589], [2.288, 1.46, 24.621], [4.039, 2.756, 24.245], [5.79, 1.457, 24.611], [0.401, 6.435, 20.32], [7.555, 6.498, 20.506], [3.996, 0.354, 18.901], [2.29, 9.152, 24.658], [2.289, 3.904, 24.664], [5.141, 4.439, 16.91], [7.584, 5.42, 18.811], [9.286, 3.9, 24.663], [0.542, 9.478, 22.841], [4.032, 1.506, 22.658], [3.756, 8.572, 19.846], [2.288, 6.709, 24.604], [5.958, 8.828, 17.677], [7.538, 1.502, 22.656], [9.26, 5.472, 21.097], [9.819, 9.427, 17.269], [5.792, 0.586, 20.936], [9.0, 7.737, 19.955], [5.797, 4.411, 18.765], [0.157, 0.386, 15.007], [4.027, 6.754, 22.64], [9.526, 9.481, 19.242], [0.541, 8.002, 24.226], [5.791, 9.148, 24.653], [2.289, 0.098, 23.138], [7.539, 9.475, 22.834], [4.327, 5.964, 18.748], [5.761, 5.4, 20.936], [4.038, 9.479, 22.841], [2.338, 9.431, 18.644], [0.539, 2.755, 24.245], [3.823, 1.581, 20.528], [9.29, 6.705, 24.593], [0.65, 1.584, 20.551], [9.289, 5.336, 23.125], [2.289, 5.342, 23.13], [4.138, 6.767, 20.537], [6.087, 7.946, 20.498], [5.792, 3.902, 24.664], [7.315, 2.84, 18.878], [9.485, 2.653, 20.136], [5.788, 6.708, 24.591], [0.541, 1.507, 22.658], [7.539, 2.753, 24.241], [2.167, 2.652, 19.994], [9.353, 0.231, 20.998], [9.288, 9.145, 24.651], [2.593, 7.898, 17.362], [9.169, 3.77, 18.263], [9.291, 0.092, 23.134], [2.263, 0.267, 21.073], [7.538, 6.748, 22.637], [3.661, 6.301, 16.77], [3.151, 2.586, 17.15], [7.482, 7.049, 13.409], [6.883, 5.298, 15.222], [7.83, 7.755, 16.003], [2.259, 5.0, 14.346], [0.536, 4.935, 14.26], [3.016, 3.076, 14.43], [8.89, 4.398, 16.435], [0.644, 0.287, 18.999], [7.624, 10.414, 19.179], [2.098, 0.057, 16.874], [2.742, 6.719, 14.872], [2.748, 9.172, 14.53], [0.868, 8.253, 19.527], [9.685, 2.697, 14.455], [10.463, 6.521, 16.446], [9.044, 9.003, 13.813], [0.272, 0.457, 16.775]]}, "structure_after_r2SCAN": {"cell_angstrom": [10.5, 10.5, 30.0], "elements": "O O Si Si Si Si O Si O O O Si O O O O O O O O Si Si Si Si O O O O O O O Si O O O O O O Si O Si O O O Si Si Si Si O O Si Si Si O O O Si O O O O O O Si Si Si O O O O O O Hf O O O Hf O Hf O O Hf Hf O Hf O O O O Hf O Hf Hf O O O O O O O O O O O O O O O O Hf O O Hf Hf O Hf O O O O Hf Hf Hf O Hf Hf Hf Hf O O O O O O Hf O O O O Hf Hf O O Hf Ba O Ba O Ti O O O O O O O Ba O Ba Ba Ba Ti", "tags": "010000111110011101010010010000100010011011011011111011111011000100110000112111222221222122211122112221212111111212222112121212211211222112112121111111111111111111", "positions_angstrom": [[1.488, 1.186, 7.136], [3.321, 1.21, 10.239], [5.208, 3.607, 6.48], [2.001, 6.512, 8.7], [0.108, 1.765, 7.83], [2.524, 10.424, 6.91], [9.037, 2.923, 11.323], [6.26, -0.058, 14.031], [4.634, 2.785, 12.252], [3.035, 0.698, 12.766], [6.199, 9.313, 15.211], [10.142, 4.735, 8.13], [2.964, 9.984, 8.428], [7.53, 9.049, 11.055], [5.628, 9.608, 12.737], [7.715, 0.54, 13.862], [0.076, 7.246, 5.336], [5.712, 5.069, 12.698], [6.92, 10.474, 6.348], [5.467, 6.807, 15.804], [5.449, 0.636, 6.682], [6.545, 5.991, 6.621], [4.42, 4.398, 11.929], [3.738, 6.014, 6.344], [5.057, 3.62, 8.096], [6.792, 3.752, 9.932], [7.717, 6.801, 5.865], [5.443, 2.107, 6.003], [2.614, 6.814, 5.512], [1.752, 9.341, 5.978], [1.929, 7.248, 10.146], [5.653, 4.68, 9.159], [9.348, 0.839, 7.321], [1.266, 7.563, 7.704], [5.776, 7.274, 11.316], [9.539, 5.99, 7.309], [3.376, 6.123, 7.93], [10.012, 8.501, 10.191], [8.217, 4.154, 10.556], [9.103, 8.836, 6.451], [5.934, 8.892, 11.32], [0.283, 1.924, 9.397], [10.342, 3.314, 7.35], [1.747, 9.761, 10.88], [3.963, 1.893, 13.44], [9.23, 7.217, 6.265], [2.218, 0.706, 11.358], [6.553, 7.988, 16.141], [4.562, 4.885, 10.348], [9.17, 4.522, 9.353], [10.017, 1.723, 10.79], [4.172, 0.146, 9.307], [0.981, 8.308, 10.997], [5.067, 1.061, 14.331], [7.956, 5.458, 11.46], [0.811, 8.037, 12.549], [6.725, 6.268, 12.209], [7.96, 9.428, 8.545], [0.827, 1.55, 11.761], [9.113, 0.419, 10.572], [6.523, 4.466, 6.054], [3.907, 4.44, 5.917], [3.986, 0.092, 6.162], [8.697, 9.443, 10.023], [1.427, 7.761, 6.088], [8.323, 10.082, 7.119], [3.031, 4.811, 12.57], [4.904, 9.541, 10.258], [5.176, 6.732, 6.154], [1.083, 5.178, 8.74], [6.45, 5.825, 8.272], [5.37, 0.556, 8.301], [8.03, 1.011, 20.39], [10.493, 1.74, 17.261], [7.85, 3.706, 22.846], [0.324, 4.785, 18.759], [5.912, 9.081, 19.426], [2.599, 5.388, 20.916], [7.851, 7.487, 24.225], [0.856, 6.24, 22.643], [4.351, 3.712, 22.855], [6.101, 4.823, 23.129], [4.349, 7.49, 24.23], [2.585, 4.469, 16.406], [6.101, -0.421, 23.137], [0.851, 3.711, 22.855], [9.6, 0.941, 24.617], [4.978, 2.514, 19.459], [2.6, 0.946, 24.625], [4.35, 2.242, 24.249], [6.101, 0.943, 24.615], [0.708, 5.946, 20.341], [7.861, 5.983, 20.512], [4.273, -0.131, 18.919], [2.601, 8.638, 24.662], [2.601, 3.391, 24.668], [5.456, 4.0, 16.848], [7.88, 4.917, 18.818], [9.597, 3.386, 24.667], [0.854, 8.965, 22.845], [4.343, 0.993, 22.662], [4.055, 8.073, 19.868], [2.599, 6.196, 24.608], [6.149, 8.457, 17.634], [7.849, 0.988, 22.66], [9.569, 4.967, 21.106], [10.092, 8.965, 17.289], [6.088, 0.104, 20.937], [9.296, 7.207, 19.905], [6.074, 3.926, 18.711], [0.4, -0.044, 15.027], [4.339, 6.241, 22.644], [9.823, 8.982, 19.271], [0.853, 7.488, 24.23], [6.103, 8.634, 24.657], [2.601, -0.416, 23.142], [7.851, 8.961, 22.838], [4.613, 5.483, 18.72], [6.058, 4.883, 20.926], [4.349, 8.966, 22.845], [2.632, 8.972, 18.687], [0.85, 2.241, 24.249], [4.122, 1.109, 20.524], [9.602, 6.191, 24.597], [0.948, 1.089, 20.57], [9.601, 4.822, 23.129], [2.6, 4.828, 23.134], [4.446, 6.258, 20.526], [6.396, 7.428, 20.451], [6.104, 3.388, 24.668], [7.597, 2.351, 18.914], [9.786, 2.14, 20.128], [6.099, 6.194, 24.595], [0.852, 0.993, 22.662], [7.851, 2.239, 24.245], [2.454, 2.178, 20.045], [9.663, -0.28, 21.01], [9.599, 8.632, 24.655], [2.84, 7.439, 17.42], [9.434, 3.319, 18.293], [9.602, -0.422, 23.138], [2.577, -0.231, 21.065], [7.849, 6.235, 22.641], [3.914, 5.901, 16.76], [3.395, 2.173, 17.146], [7.379, 6.986, 13.43], [7.169, 4.96, 15.149], [8.037, 7.4, 16.002], [2.361, 4.685, 14.383], [0.628, 4.67, 14.361], [3.055, 2.756, 14.436], [9.112, 3.95, 16.478], [0.932, -0.192, 19.005], [7.924, 9.91, 19.196], [2.361, -0.401, 16.881], [2.93, 6.373, 14.88], [2.835, 8.84, 14.424], [1.158, 7.784, 19.578], [9.944, 2.321, 14.564], [10.678, 6.192, 16.563], [9.127, 8.755, 13.877], [0.547, 0.004, 16.806]]}, "run_times": ["melt and quench of 2 cells with the learned potential PET-MAD, 64 runs (162 atoms): 2,388 to 5,431 s each on 4 vCPUs (AMD EPYC, Intel Xeon).", "r²SCAN relaxation, 127 runs (162 atoms): 102 to 823 s each on 16 vCPUs (AMD EPYC, Intel Xeon).", "HSE06 single point, 4 runs (162 atoms): 502 to 1,070 s each on 16 vCPUs (AMD EPYC, Intel Xeon)."]}